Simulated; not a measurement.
{"formula": "GaSb", "space_group": "F-43m", "property": "sound speeds, the Debye temperature, and rough estimates of the thermal conductivity", "method": {"name": "Christoffel's equation for sound, starting from the crystal as relaxed in PBE+D3", "program": "dft", "run_in": "PBE+D3", "by_quantity": ["Debye temperature, longitudinal speed of sound, transverse speed of sound: PBE+D3, from the elastic constants"], "in_general": "The elastic constants, from strained cells in the ground state's own method, give the speeds and the Debye temperature. Cahill's model gives the conductivity of a glass, and Slack's formula a rough one for the crystal, with no scattering calculated and the anharmonicity guessed from Poisson's ratio. In our test on 51 measured crystals, with r²SCAN's elastic constants, Slack's was typically off by a factor of 2.6, either way. The ground state's own program gives the stresses. Our own scripts fit the elastic constants to them, and apply the published formulas."}, "structure": {"cell": {"a": 6.129}, "sites": [["Ga", "4a", 0, 0, 0], ["Sb", "4c", 0.25, 0.25, 0.25]], "relaxed_in": "PBE+D3", "starting_structure": "a calculated one from the Materials Project"}, "values": {"longitudinal_sound_speed_of_a_polycrystal_in_km/s": 4.07, "shear_sound_speed_of_a_polycrystal_in_km/s": 2.36, "Debye_mean_of_the_sound_speeds_in_km/s": 2.6, "highest_sound_speed_in_any_direction_in_km/s": 4.32, "lowest_sound_speed_in_any_direction_in_km/s": 1.96, "acoustic_impedance_of_a_polycrystal_in_MRayl": 22.5, "Debye_temperature_from_the_elastic_constants_in_K": 252, "least_lattice_thermal_conductivity_at_300_K_by_Cahill's_model_in_W/(m_K)": 0.5, "lattice_thermal_conductivity_at_300_K_by_Slack's_formula_in_W/(m_K)": null}, "notes_on_the_results": {"notes": ["Sound, from the elastic constants by the DFT code's PBE+D3: in a polycrystal 4.07 km/s lengthwise and 2.36 in shear, from a bulk modulus of 50.5 GPa, a shear modulus of 30.7 GPa and a density of 5.52 g/cm³. Its acoustic impedance is 22.5 MRayl.", "The three waves' speeds in km/s are 3.77, 2.67 and 2.67 along a. Over all directions they range from 1.96 to 4.32.", "Debye temperature: 252 K, from a mean speed of 2.60 km/s, which is over the single crystal's directions and weights the slowest waves most.", "Cahill's model gives 0.50 W/(m K) at 300 K for the conductivity that its lattice would have as a glass, which is roughly the least that it could have.", "In PBE+D3 it is a metal, whose electrons carry and scatter heat, so Slack's estimate is left out."]}, "run_times": {"this_calculation": ["PBE+D3 relaxation in a fixed cell for the elastic constants, 2 runs (2 atoms, 19×19×19 k-mesh, 3 steps): 15 to 19 s each on 16 vCPUs (Intel Xeon)."]}}